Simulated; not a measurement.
{"step": "SiCl3I* → SiCl2I* + Cl*", "face": "Mo₃Si(110)", "about": "Part of a network of reactions for the thermal atomic layer deposition of Mo3Si on itself. The slab was cut from the crystal at rev-vdW-DF2's lattice (a = 4.891 Å), and is 6.7 Å thick, with its lowest 44% of atoms held and Si outermost. In rev-vdW-DF2 it had the lowest surface energy of 15 endings of 5 low-index faces that aren't polar, each in its smallest cell, at chemical potentials midway between those of the film's equilibria with its two neighbouring solids. In rev-vdW-DF2's tests of this slab with Cl, CO and an adatom, a finer k-mesh than the energies' moved an energy of adsorption by up to 0.008 eV (0.5%), a wider cell (where the site was the same) by 0.005 eV (0.3%), and more held layers by 0.05 eV (3.1%), where the percentages are of those energies' mean size.", "method": "Plane-wave PAW DFT in our DFT code. rev-vdW-DF2 made the structures and vibrations, from starts that learned potentials proposed, and r²SCAN+rVV10, optB88-vdW and RPBE are single points on those structures. optB88-vdW is close kin to rev-vdW-DF2, so their agreement shows little, and RPBE has no dispersion, so it binds large fragments too weakly. A star marks what is adsorbed. Each fragment is alone in its cell on a clean face, where a film that grows is crowded and rough. Energies are electronic, with no zero-point energy unless they say so. The slab is Mo48Si24, with its lowest 32 atoms held, in a cell of 1.35 nm² by 25 Å, with a dipole correction. Its k-mesh is 2×2 shifted for structures and 3×3 shifted for energies, which are extrapolated from a Gaussian smearing of 0.2 eV. Each energy had a search for lower electronic states. rev-vdW-DF2's also tested for a magnet, and the other methods have spin only where it found one. Wavenumbers are with the slab held still, so by the reduced mass the stretch of a bond to one of its atoms is too low, by up to about half where that atom is much the lighter. Reactants and products are each at their lowest found, and apart, from runs that aren't among those timed here. For a metal complex that any cycle doses, a whole silane, H2, O2, O3 and N2O, that is only among the forms in which it lands from the gas. Free molecules and solids were relaxed in rev-vdW-DF2 too, in cells and meshes of their own, and each method has one cutoff for them and the slab. Atoms count as bonded within 1.22 times the sum of their covalent radii plus 0.1 Å, and hollows of different stacking aren't told apart.", "search": "The learned potential PET-MAD began 36 scans and 80 guesses with the bonds half made, and refined the lowest, which it also tried at 24 other places. Another learned potential climbed from 32 copies of the lowest tops. DFT tried 2 of the lowest paths, and a lower one may exist. Moves between sites and conformers are taken to be faster than the step. One calculator jumped between all these structures, which is the likely cause of any warning on its trajectory's energy.", "known_errors": ["Against 15 barriers of small molecules on Ru, Rh, Ir and NiAl, derived from measurements (three are those of functionals that match molecular beams, one of them RPBE), the mean absolute error was 0.41 eV (46% of the mean size) in rev-vdW-DF2, 0.50 (55%) in r²SCAN+rVV10, 0.35 (39%) in optB88-vdW and 0.16 (18%) in RPBE. On average rev-vdW-DF2 put the 7 from the gas 0.56 eV (77%) too low, the 5 splittings on the surface 0.29 eV (31%) too low and the 3 recombinations 0.28 eV (22%) too high. In rev-vdW-DF2, 29 differences between them of over 0.2 eV (0.87 on average) were 58% off, and 86% had the right sign. So rev-vdW-DF2 missed our pass mark (0.2 eV and 25%, with differences under 50% off and 85% right in sign). RPBE met it. Trends between faces are barely tested. No measured case had a halogen, a precursor or a large ligand, or was on Mo or a silicide.", "A random 162 steps were searched again on PET-MAD alone, about three times as hard and from another seed. In rev-vdW-DF2 its top was over 0.1 eV lower (about 14% of a typical barrier) in 24, and that much higher in 11. Only 10 of the lower ones were converged saddles that lead to the products, and those were at most 0.5 eV lower.", "As a test of the program alone, VASP made r²SCAN+rVV10 single points on the same structures for 1099 steps of smaller fragments without spin. Its barriers differed from our DFT code's by a mean 0.004 eV (0.6% of their mean size), and by at most 0.03."], "outcome": "The top is a saddle that was converged on DFT's forces, with a negative curvature along its mode. DFT relaxations from its two sides gave the structures before and after it. Those could stop at 0.05 eV/Å, so either may be a shelf and no true minimum. It's the highest point of a path of several stages, not all of which DFT followed. The reactants are still whole on both sides of this saddle, so it only changes how they're bound. A further search went on from there towards the products, and its top lies 0.84 eV lower in rev-vdW-DF2.", "top_above_the_reactants_eV": {"rev-vdW-DF2": 0.09, "r²SCAN+rVV10": 0.18, "optB88-vdW": 0.12, "RPBE": 0.3, "range": "0.21 eV, 122% of their mean size (0.09 eV without RPBE)"}, "top_above_the_free_molecule_eV": {"rev-vdW-DF2": -0.63, "r²SCAN+rVV10": -0.55, "optB88-vdW": -0.67, "RPBE": 0.54, "range": "1.21 eV, 203% of their mean size (0.12 eV without RPBE)", "signs": "differ, but only by RPBE's"}, "reaction_energy_eV": {"rev-vdW-DF2": -1.35, "r²SCAN+rVV10": -1.2, "optB88-vdW": -1.29, "RPBE": -0.98, "range": "0.37 eV, 31% of their mean size (0.15 eV without RPBE)", "signs": "agree"}, "rates": {"about": "By transition-state theory, at kT/h over the highest in free energy of the top and the two sides, with no tunnelling, diffusion or count of equivalent paths. Where two fragments meet, a constant is per site, and is to be multiplied by both coverages. The adsorbate's atoms vibrate harmonically on a rigid slab, with imaginary modes and those under 50 cm⁻¹ raised to that, which understates the entropy of what is loosely bound.", "°C": [200, 300, 400], "forward": {"rev-vdW-DF2_zero_point_change_to_the_top_eV": -0.02, "rev-vdW-DF2_prefactor_over_the_top_at_300_°C_per_s": "1.9e+12", "log10_rate_constant_per_s": {"rev-vdW-DF2": [11.5, 11.7, 11.8], "r²SCAN+rVV10": [10.5, 10.8, 11.1], "optB88-vdW": [11.2, 11.4, 11.6], "RPBE": [9.3, 9.9, 10.2], "range": [2.2, 1.8, 1.6], "range_without_RPBE": [1.0, 0.9, 0.7]}}, "backward": {"rev-vdW-DF2_zero_point_change_to_the_top_eV": 0.01, "rev-vdW-DF2_prefactor_over_the_top_at_300_°C_per_s": "3.0e+12", "log10_rate_constant_per_s": {"rev-vdW-DF2": [-3.0, -0.3, 1.6], "r²SCAN+rVV10": [-2.4, 0.2, 2.0], "optB88-vdW": [-2.6, 0.0, 1.9], "RPBE": [-1.2, 1.2, 2.9], "range": [1.8, 1.5, 1.3], "range_without_RPBE": [0.6, 0.5, 0.4]}}, "from_the_gas": {"about": "Of an ideal gas that is trapped at every collision, and then either leaves or takes this step, on 15 sites a nm².", "collisions_per_site_and_s_at_10_Pa": [5000.0, 4500.0, 4200.0], "log10_chance_per_collision": {"rev-vdW-DF2": [0.0, 0.0, -0.2], "r²SCAN+rVV10": [0.0, -0.2, -0.5], "optB88-vdW": [0.0, 0.0, -0.1], "RPBE": [-10.6, -9.4, -8.5], "range": [10.6, 9.4, 8.4], "range_without_RPBE": [0.0, 0.2, 0.4]}}}, "in_rev-vdW-DF2": {"apart": {"SiCl3I*": "I to 1 Mo", "Cl*": "Cl to 1 Mo and 1 Si", "SiCl2I*": "Cl to 1 Mo; Si to 1 Mo and 1 Si; I to 1 Mo"}, "along_the_path": {"before": {"eV_against_the_top_on_the_structures_mesh": -0.09, "parting_Si2–Cl4_Å": 2.06, "bonded": "I to 1 Mo"}, "top": {"eV_against_the_top_on_the_structures_mesh": 0.0, "parting_Si2–Cl4_Å": 2.12, "bonded": "Cl to 1 Mo; I to 1 Mo"}, "after": {"eV_against_the_top_on_the_structures_mesh": -1.14, "parting_Si2–Cl4_Å": 2.19, "bonded": "Si to 1 Si; Cl to 1 Mo (×2); I to 1 Mo"}}, "at_the_top": {"bonds_to_the_slab_Å": {"Cl4–Mo(s)": [2.8], "I5–Mo(s)": [2.84]}, "own_bonds_Å": {"Cl1–Si2": 2.07, "Si2–Cl3": 2.08, "Si2–Cl4": 2.12, "Si2–I5": 2.61}, "bader_charge_e": -0.21, "bader_charges_e": {"Cl1": -0.71, "Si2": 2.15, "Cl3": -0.71, "Cl4": -0.71, "I5": -0.22}, "work_function_eV": {"clean": 4.7, "with_it": 4.69}, "d_band_centre_of_the_bonded_atoms_when_clean_eV": -0.28, "largest_move_of_a_slab_atom_Å": 0.1, "wavenumbers_cm-1": "70i 31 38 46 60 75 91 114 120 147 183 239 414 496 515", "structure_Å": "Cl1 0.00 0.00 5.07; Si2 0.53 0.10 3.07; Cl3 2.60 -0.08 3.10; Cl4 -0.34 -1.66 2.28; I5 -0.89 2.14 2.28; Mo(s) -0.18 -1.39 -0.50; Mo(s) -1.02 1.66 -0.51"}}, "notes": ["SiCl3I* is taken as it lands from the gas, with no full bond from its Si to the slab. A form with one may be much lower, and may be the one in which it lands on another face.", "In RPBE the reactant lies above the free molecule at this structure, so that method's rates here mean little."], "run_times": ["a search for a fragment's poses with the learned potential PET-MAD (77 atoms): 646 s on 16 vCPUs (AMD EPYC).", "a search for a step's saddles with the learned potential PET-MAD, 2 runs (77 atoms): 1,144 to 3,288 s each on 16 vCPUs (AMD EPYC).", "rev-vdW-DF2 search for a saddle and its ends in our DFT code, with the learned potential PET-MAD choosing the steps, 2 runs (77 atoms): 654 to 759 s each on 16 vCPUs (AMD EPYC).", "rev-vdW-DF2 relaxation of a slab in our DFT code (72 atoms): 31 s on 16 vCPUs (AMD EPYC).", "rev-vdW-DF2 single point on a slab in our DFT code, with a search for lower electronic states, 3 runs (72 to 77 atoms): 15 to 423 s each on 16 vCPUs (AMD EPYC).", "r²SCAN+rVV10 single point on a slab in our DFT code, with a search for lower electronic states, 2 runs (72 to 77 atoms): 108 to 301 s each on 16 vCPUs (AMD EPYC).", "optB88-vdW single point on a slab in our DFT code, with a search for lower electronic states, 2 runs (72 to 77 atoms): 43 to 102 s each on 16 vCPUs (AMD EPYC).", "RPBE single point on a slab in our DFT code, with a search for lower electronic states, 2 runs (72 to 77 atoms): 35 to 72 s each on 16 vCPUs (AMD EPYC).", "searches for saddles and their ends with a learned potential, and not DFT (77 atoms): 27 s on one shared H100.", "rev-vdW-DF2 force constants of an adsorbate by finite differences in our DFT code (77 atoms): 825 s on 16 vCPUs (Intel Xeon)."]}